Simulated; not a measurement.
{"property": "adsorption energy", "adsorbate": "NO", "adsorbate_name": "nitric oxide", "adsorbate_formula": "NO", "surface": "a free monolayer of MoS₂", "series": ["Adsorption of light diatomic gases on a free monolayer of MoS₂, changing the molecule", "Adsorption of NO on layered materials, changing the material"], "definition": "The energy of the slab with one adsorbate, less those of the relaxed clean slab and the free adsorbate, so that a negative one means binding. It has no zero-point, thermal or spin–orbit term.", "method": "Plane-wave PAW DFT, with a dipole correction and Gaussian smearing of 0.01 eV, extrapolated to none. r²SCAN+rVV10 relaxed the slabs at a cutoff of 570 eV with a shifted 2×2 mesh. rev-vdW-DF2, RPBE-D3, HSE06-D3 and ωB97M-V are self-consistent single points on those structures, at 510 eV (570 for ωB97M-V). D3 is the dftd3 library's, with zero damping for RPBE and Becke–Johnson damping for HSE06. The free adsorbate is in a box, at Γ. The DFT code's cutoffs are the middle of a smooth edge, and its single points have its search for lower electronic states. Its runs with the adsorbate are spin-polarised, with the total moment held.", "slab": "The sheet has the bulk crystal's lattice, and one atom is held so that it can't drift. Its cell has 32 S and 16 Mo, and one adsorbate on one side, which is 0.72 per nm².", "search": "The learned potential PET-MAD with D3 proposed poses from 80 starts and 24 further moves. DFT took a few steps in 11 trials, and went on to relax 5. The search was for the whole molecule, and didn't look for its reactions, whose products may lie much lower. Starts were put in contact, so a barrier may lie between the gas and a structure here.", "known_errors": "Against 9 measured energies of hydrocarbons, N₂ and CO on graphite or graphene, r²SCAN+rVV10 passed our check. It missed them by 0.01 eV on average (3% of their mean), and changes between like cases by 0.02 eV (7%). The other methods' errors in the energies were 6% in rev-vdW-DF2 and 6% in RPBE-D3. None of those adsorbates was a radical or a reactive fragment, so this case counts as unchecked. In 76 adsorptions of molecules on silicon and, less often, its oxide and nitride, mostly weak ones, the mean differences from our values corrected to CCSD(T) were 8% (0.05 eV) for r²SCAN+rVV10, 10% for rev-vdW-DF2, 12% for ωB97M-V, 15% for RPBE-D3 and 17% for HSE06-D3. In 70 random cases, two searches that were at least as thorough as this one differed by over 0.05 eV in five (by up to 1.2 eV, or about 50%), and in a sixth only one of them found a minimum with the molecule whole. So a lower structure is missed in a few per cent or more. In 25 cases, 1.3 to 2 times the area moved the energy by 0.02 eV on average (1%), and 0.19 at most. In 27 cases on nine crystalline faces, a slab half as thick again moved it by 0.01 eV on average (1%) and 0.08 at most, but on rutile TiO₂(110) the thickness moved it by up to 0.3 eV (12%).", "adsorption_energy_eV": {"r²SCAN+rVV10": -0.13, "rev-vdW-DF2": -0.14, "RPBE-D3": -0.13, "HSE06-D3": -0.14, "ωB97M-V": -0.12}, "agreement": "The 5 functionals agree on the sign. They span 0.02 eV, or 15% of r²SCAN+rVV10's value.", "in_r²SCAN+rVV10": {"geometry": {"about": "A bond here is a distance within 0.4 Å of the sum of two covalent radii, or 0.3 Å with H.", "binding": "No atom of it is within bonding distance of the surface, and it has no ordinary hydrogen bond.", "pair_that_comes_nearest_to_a_bond_ang": {"adsorbate N to surface S": 3.13}, "height_of_its_lowest_N_over_the_outermost_S_ang": 2.82, "its_most_changed_bonds_free_and_adsorbed_ang": {"N–O": [[1.146, 1.146]]}, "largest_move_in_the_slab_but_for_H_ang": {"S": 0.01}, "shortest_distance_to_its_periodic_images_ang": 11.59}, "parts_of_the_energy_eV": {"straining_the_slab": 0.0, "straining_the_adsorbate": 0.0, "joining_the_two_in_those_shapes": -0.13}, "rVV10's_term_within_the_whole_eV": -0.09, "bader_charges_e": {"net_on_the_adsorbate's_atoms": -0.01}, "dipole_of_the_free_adsorbate_debye": 0.18, "shift_of_the_vacuum_level_on_adsorption_eV": -0.04, "moments_muB": {"free_adsorbate": 1.0, "clean_slab": 0.0, "slab_with_the_adsorbate": 1.0, "of_which_on_the_adsorbate_by_hirshfeld": 0.97}, "vibrations": {"about": "Harmonic and unscaled. The slab is fixed. Modes against the surface are rough, and those under 100 cm⁻¹ aren't listed.", "free_per_cm": [1957], "adsorbed_per_cm": [1917, 109], "change_of_zero_point_energy_on_adsorption_eV": 0.02}, "structure": {"about": "In Å, from the slab's nearest atom, with z along the outward normal.", "cell_ang": [[12.693, 0.0, 0.0], [-6.346, 10.992, 0.0], [0.0, 0.0, 20.0]], "adsorbate": ["N 1.32 -0.26 2.83", "O 1.77 0.76 3.10"], "nearest_atoms_of_the_slab": ["S 0.00 0.00 0.00", "S 3.18 0.00 0.00", "S 1.59 2.75 0.01", "S 1.59 -2.75 0.01", "Mo 1.59 0.92 -1.55", "S 4.76 2.75 0.00", "S -1.58 -2.75 0.01", "Mo 0.00 -1.83 -1.55", "S -1.58 2.75 0.00", "Mo 3.18 -1.83 -1.55"]}}, "orbital_levels_from_the_vacuum_eV": {"about": "A thin slab's edges differ from a thick crystal's, and may be those of either face. An empty level within 1.2 eV of the vacuum is left out.", "r²SCAN+rVV10": {"clean_slab_over_the_whole_zone": {"highest_filled": -6.16, "lowest_empty": -4.4}, "free_adsorbate": {"highest_filled": -4.91, "lowest_empty": -3.91}, "clean_slab_on_the_mesh": {"highest_filled": -6.19, "lowest_empty": -4.34}, "with_the_adsorbate_on_the_mesh": {"highest_filled": -5.02, "lowest_empty": -4.3, "shares_of_those_on_the_adsorbate": [0.97, 0.0]}}, "HSE06": {"clean_slab_over_the_whole_zone": {"highest_filled": -6.38, "lowest_empty": -4.23}, "free_adsorbate": {"highest_filled": -5.95, "lowest_empty": -3.13}, "clean_slab_on_the_mesh": {"highest_filled": -6.44, "lowest_empty": -4.16}, "with_the_adsorbate_on_the_mesh": {"highest_filled": -5.95, "lowest_empty": -4.14, "shares_of_those_on_the_adsorbate": [0.97, 0.0]}}}, "runs_below": "They are those on the slab with its adsorbate, and any that ran out of memory. The references' had like inputs, and are left out with their warnings. The first steps were stopped after six on purpose, which the DFT code can call a failure.", "run_times": ["search for poses with the learned potential PET-MAD-S 1.6.0 and D3 (50 atoms): 232 s on 16 vCPUs (Intel Xeon).", "r²SCAN+rVV10 first steps from several poses in the DFT code, 3 runs (50 atoms): 996 to 1,110 s each on 8 vCPUs (AMD EPYC).", "r²SCAN+rVV10 relaxation, 5 runs (50 atoms): 166 to 809 s each on 8 vCPUs (AMD EPYC).", "r²SCAN+rVV10 forces at displaced structures, for vibrations, in the DFT code (50 atoms): 1,394 s on 8 vCPUs (AMD EPYC).", "r²SCAN+rVV10 single point, 2 runs (50 atoms): 1,017 to 1,647 s each on 8 vCPUs (AMD EPYC).", "rev-vdW-DF2 and RPBE single points (50 atoms): 551 s on 8 vCPUs (AMD EPYC).", "HSE06 single point (50 atoms): 72 s on one H200.", "ωB97M-V single point (50 atoms): 166 s on one H200."]}